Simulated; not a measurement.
{"formula": "CaIrGa3Al", "space_group": "Pmma", "property": "plasma frequency and Fermi velocity", "method": {"name": "r²SCAN", "program": "The DFT code and BoltzTraP2 26.3.1", "known_error": "In our tests on 28 metals, its plasma frequencies missed the measured ones by 13% in the median and were mostly too high, most of all in the magnets Fe and FeSn, at 1.7 and 2.6 times the measured."}, "notes": ["BoltzTraP2 interpolated the bands from 2880 irreducible k-points. The sums over the Fermi surface are at 300 K, without spin–orbit coupling. The plasma frequency is Drude's, unscreened. All electrons are taken to have one mean free path λ, which isn't calculated. Correlations that make electrons heavier are left out."], "values": {"plasma_frequency_eV": 3.87, "rms_fermi_velocity_1e5_m_per_s": 6.99, "resistivity_times_mean_free_path_1e-16_ohm_m2": 24.2, "lowest_plasma_frequency_eV": 3.38, "highest_plasma_frequency_eV": 4.6, "resistivity_times_mean_free_path_along_best_axis_1e-16_ohm_m2": 18.1, "resistivity_times_mean_free_path_along_worst_axis_1e-16_ohm_m2": 31.7}, "structure": {"cell": {"a": 7.852, "b": 4.007, "c": 6.93}, "sites": [["Ca", "2e", 0.25, 0, 0.387], ["Ir", "2e", 0.25, 0, 0.8098], ["Ga", "2f", 0.25, 0.5, 0.0604], ["Ga", "4j", 0.0605, 0.5, 0.6925], ["Al", "2a", 0, 0, 0]], "relaxed_in": "r²SCAN", "starting_structure": "a calculated one from the Open Quantum Materials Database"}, "ground_state": {"method": "r²SCAN", "program": "dft", "energy_above_hull_meV_per_atom": 59, "magnetic_order": "none"}, "notes_on_the_results": {"notes": ["The plasma frequency is 4.60 eV along b, 3.52 along a and 3.38 along c, with a root mean square of 3.87. On their own k-mesh, these sums have 0.21 states per eV and atom at the Fermi level.", "The resistivity times λ is 18.1 × 10⁻¹⁶ Ω m² along b, 27.0 along a and 31.7 along c, with a harmonic mean of 24.2."]}, "run_times": {"this_property": ["r²SCAN single point with band energies, 10 runs (12 atoms, 224 k-points): from 12 s (bands at 75 k-points) to 36 s (bands at 1,440 k-points) on 16 vCPUs (AMD EPYC), summing to 3.6 min.", "BoltzTraP2, band interpolation and Boltzmann transport, 5 runs (12 atoms, 4 bands): from 5 s (75 irreducible k-points) to 65 s (2,880 irreducible k-points) on 4 vCPUs (AMD EPYC), summing to 97 s.", "Together these used 64 vCPU-minutes."]}}